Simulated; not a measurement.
{"formula": "TlIO3", "space_group": "R3m", "property": "effective masses", "method": {"name": "r²SCAN without spin–orbit coupling or phonons, as the bare bands' conductivity masses, averaged over each edge's carriers at 300 K", "program": "The DFT code and BoltzTraP2 26.3.1", "known_error": "Without spin–orbit coupling, masses in compounds of Tl, Pb, Bi, Po or At can be far off, and in our tests on two lead chalcogenides were about four times the measured ones or more."}, "notes": ["A carrier's mass is the harmonic mean over directions.", "The distance to the next band is the least at one k-point, among the states within 0.1 eV of the edge.", "Spin–orbit coupling on its heavy atoms can change the masses markedly.", "Coordinates of k are in the reciprocal axes of the conventional cell.", "The remaining notes are on the crystal's structure and ground state.", "The gap in r²SCAN is typically 20 to 30% too narrow, by our tests.", "With spin–orbit coupling a gap in r²SCAN is usually too narrow, so it needn't be nearer the real one than the gap without."], "values": {"electron_mass_mₑ": 0.54, "electron_masses_by_direction_mₑ": {"in the ab plane": 0.52, "along c": 0.57}, "electron_density_of_states_mass_mₑ": 0.94, "effective_density_of_conduction_states_at_300_K_per_cm3": 2.3e+19, "conduction_bottom_at": "zone-boundary point k = (0, 0, 1.5)", "distance_to_the_next_conduction_band_eV": 0.0, "hole_mass_mₑ": 1.7, "hole_masses_by_direction_mₑ": {"in the ab plane": 1.9, "along c": 1.5}, "hole_density_of_states_mass_mₑ": 1.9, "effective_density_of_valence_states_at_300_K_per_cm3": 6.7e+19, "valence_top_at": "zone-boundary point k = (0, 0, 1.5)", "distance_to_the_next_valence_band_eV": 0.7}, "structure": {"cell": {"a": 6.311, "c": 8.069}, "sites": [["Tl", "3a", 0, 0, 0], ["I", "3a", 0, 0, 0.4894], ["O", "9b", 0.186, 0.814, 0.2609]], "relaxed_in": "r²SCAN", "starting_structure": "a calculated one from the Materials Project"}, "ground_state": {"method": "r²SCAN", "program": "dft", "energy_above_hull_meV_per_atom": 0, "magnetic_order": "none"}, "notes_on_the_results": {"notes": ["Two bands meet at the conduction bottom."]}, "run_times": {"this_property": ["r²SCAN single point with band energies, 6 runs (5 atoms, 108 k-points): from 5 s (bands at 37 k-points) to 14 s (bands at 218 k-points) on 4 vCPUs (AMD EPYC), summing to 61 s.", "BoltzTraP2, band interpolation and Boltzmann transport (5 atoms, 3 bands, 472 irreducible k-points): 38 s on 4 vCPUs (Intel Xeon).", "Together these used 6.6 vCPU-minutes."]}}